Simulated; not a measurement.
{"formula": "Li3PaBr2Cl6", "space_group": "C2/m", "property": "relaxed structure and formation energy", "method": {"name": "r²SCAN+rVV10", "program": "dft", "known_error": "On compounds of Pa to Cm in our tests, with or without rVV10, it missed over 50 measured formation enthalpies by 0.07 to 0.08 eV per atom and 147 volumes by 2.2% on average. Its competing phases and elements may have used any of our builds. Put on one zero, their energies agreed within 0.13 meV per atom in nine of ten, but about one magnetic run in fifty ended in another state."}, "notes": ["The values with spin–orbit coupling rest on a further run, with no atom moved. All the others leave it out. With Pa to Cm we haven't tested the coupling's effect on the formation energy against measurement, and it can differ much between functionals and between programs.", "The hull is built from a list of measured and predicted phases of these elements, in the same method. Most of those were relaxed by a learned potential and then loosely by DFT, which in a few left the potential's cell as it was.", "In our tests the cohesive energies of Th to Cm missed by up to 1 eV per atom.", "A label such as Li1 counts that element's sites, in the structure's order.", "The formation energy is relative to bcc Li, tetragonal Pa, solid Br₂ and Cl₂ molecules.", "Our list of phases has no other structure of this formula, so none was compared.", "Few compounds of Pa have been made, so a missing competing phase is likelier than usual.", "Protactinium has no stable isotope, so this crystal is radioactive.", "Where empty 5f levels set the gap, that in r²SCAN+rVV10 can be far narrower than a hybrid functional's, and we haven't tested it against measurement.", "With spin–orbit coupling a gap in r²SCAN+rVV10 is usually too narrow, so it needn't be nearer the real one than the gap without."], "structure": {"cell": {"a": 13.299, "b": 7.505, "c": 5.943, "beta": 95.52}, "sites": [["Li", "2a", 0, 0, 0], ["Li", "4f", 0.25, 0.25, 0.5], ["Pa", "2d", 0, 0.5, 0.5], ["Br", "4i", 0.1642, 0, 0.2561], ["Cl", "4i", 0.3484, 0, 0.7371], ["Cl", "8j", 0.0876, 0.2593, 0.7508]], "relaxed_in": "r²SCAN+rVV10", "before_relaxation": {"source": "a calculated one from the Alexandria database", "space_group": "C2/m", "cell": {"a": 14.246, "b": 7.711, "c": 6.62, "beta": 106.69}, "sites": [["Li", "2a", 0, 0, 0], ["Li", "4f", 0.25, 0.25, 0.5], ["Pa", "2d", 0, 0.5, 0.5], ["Br", "4i", 0.1562, 0, 0.2774], ["Cl", "4i", 0.374, 0, 0.7162], ["Cl", "8j", 0.1008, 0.2658, 0.7376]]}}, "values": {"formation_energy_eV_per_atom": -1.969, "energy_above_hull_meV_per_atom": 61, "cohesive_energy_eV_per_atom": 3.85, "band_gap_eV": 1.4, "gap_is_direct": true, "least_direct_gap_eV": 1.4, "density_g_per_cm3": 3.51, "volume_Å3_per_atom": 24.6, "magnetic_order": "none", "formation_energy_with_spin_orbit_eV_per_atom": -1.975, "band_gap_with_spin_orbit_eV": 1.2, "least_direct_gap_with_spin_orbit_eV": 1.2, "dimensions_of_bonding": 3, "is_polar": false, "nearest_neighbours_Å": {"Li–Br": 2.54, "Pa–Cl": 2.55}, "neighbours": {"Li1": "2 Br at 2.54 Å and 4 Cl at 2.77 Å [LiBr₂Cl₄ octahedron, angles 86 to 94°]", "Li2": "2 Br at 2.57 Å and 4 Cl (2 at 2.62 and 2 at 2.74 Å) [LiBr₂Cl₄ octahedron, angles 84 to 96°]", "Pa": "6 Cl (4 at 2.55 and 2 at 2.57 Å) [PaCl₆ octahedron]", "Br": "3 Li (1 at 2.54 and 2 at 2.57 Å)", "Cl1": "1 Pa at 2.57 Å and 2 Li at 2.62 Å", "Cl2": "1 Pa at 2.55 Å and 2 Li at 2.74 and 2.77 Å"}, "shortest_distances_of_other_pairs_Å": {"Li–Li": 3.75, "Li–Pa": 3.82}, "lowest_mixture_of_other_formulas": [{"formula": "LiPaCl6", "space_group": "C2/m", "share_of_atoms": 0.444, "formation_energy_eV_per_atom": -2.163, "structure_is_from": "Alexandria"}, {"formula": "LiCl", "space_group": "Fm-3m", "share_of_atoms": 0.333, "formation_energy_eV_per_atom": -2.126, "structure_is_from": "the Materials Project"}, {"formula": "LiPaBr6", "space_group": "C2", "share_of_atoms": 0.222, "formation_energy_eV_per_atom": -1.623, "structure_is_by_analogy": true}], "energy_above_that_mixture_meV_per_atom": 61}, "notes_on_the_results": {"notes": ["DFT reaches this structure both by itself and after a learned potential has taken the relaxation's first steps. No distortion of lower symmetry was looked for, except any that an order of spins or orbitals brings, so the crystal may be unstable against one.", "Through its 2 Br and 4 Cl, Li1 shares corners with 8 Li (Li–Br/Cl–Li 130 to 132°) and 4 Pa. Through its 2 Br and 4 Cl, Li2 shares edges with 2 Li and 2 Pa, and corners with 4 Li (Li–Br/Cl–Li 130 to 132°). Through its 6 Cl, Pa shares edges with 4 Li, and corners with 4 Li.", "No moments survive from a start with parallel spins.", "The band gap is direct, at the zone-boundary point k = (0, 0, 0.5). Here k is in the reciprocal axes of the conventional cell."]}, "run_times": {"relaxation_and_ground_state": ["The learned potential PET-MAD, first guess at the structure, which DFT may not use (12 atoms): 16 s on 4 vCPUs (Intel Xeon).", "r²SCAN+rVV10 single point, 3 runs (12 atoms): from 16 s (24 k-points) to 21 s (30 k-points, spin-polarised) on 4 vCPUs (Intel Xeon), summing to 57 s.", "r²SCAN+rVV10 single point (12 atoms, 150 k-points): 11 s on 16 vCPUs (Intel Xeon).", "r²SCAN+rVV10 relaxation, 4 runs (12 atoms): from 4 s (24 k-points, 2 steps) to 10 s (30 k-points, 7 steps) on 16 vCPUs, summing to 29 s.", "r²SCAN+rVV10 single point with band energies (12 atoms, 30 k-points, bands at 77 k-points): 4 s on 16 vCPUs (AMD EPYC).", "r²SCAN+rVV10 single point with band energies, 2 runs (12 atoms, 30 k-points): 16 s (bands at 10 k-points) and 25 s (bands at 17 k-points) on 4 vCPUs (Intel Xeon).", "r²SCAN+rVV10+SOC single point with band energies, 2 runs (12 atoms, 24 k-points): 4 s (bands at 10 k-points) and 6 s (with a search for the band edges over many further k-points) on 16 vCPUs (AMD EPYC).", "Together these used 22 vCPU-minutes."]}}